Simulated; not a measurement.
{"formula": "C18H16BrS8", "space_group": "P-1", "property": "relaxed structure and formation energy", "method": {"name": "r²SCAN+rVV10", "program": "dft", "known_error": "On molecular and organic crystals with hydrogen in our tests, none with a Hubbard U, it put 14 formation energies 0.1 eV per atom below their measured enthalpies, and made volumes 5% too small, on average. Its competing phases and elements may have used any of our builds. Put on one zero, their energies agreed within 0.13 meV per atom in nine of ten, but about one magnetic run in fifty ended in another state."}, "notes": ["The hull is built from a list of measured and predicted phases of these elements, in the same method. Most of those were relaxed by a learned potential and then loosely by DFT, which in a few left the potential's cell as it was.", "The states at the Fermi level are averaged over about 0.1 eV.", "The formation energy leaves out zero-point energy, which matters with so much hydrogen.", "The cohesive energy is relative to free atoms, and not to free molecules.", "An organic compound can lie far above the hull and still keep, since its bonds change only over high barriers.", "The groups are judged by their atoms' distances, and leave out bonds to metals.", "A label such as C1 counts that element's sites, in the structure's order.", "The formation energy is relative to graphite, H₂ molecules, orthorhombic S₈ and solid Br₂.", "Our list of phases has no other structure of this formula, so none was compared."], "structure": {"cell": {"a": 6.252, "b": 7.162, "c": 12.557, "alpha": 71.02, "beta": 83.92, "gamma": 71.89}, "sites": [["C", "2i", 0.0674, 0.3705, 0.1905], ["C", "2i", 0.2077, 0.3317, 0.2889], ["C", "2i", 0.2352, 0.3994, 0.09], ["C", "2i", 0.3599, 0.851, 0.2306], ["C", "2i", 0.4, 0.2586, 0.4738], ["C", "2i", 0.4187, 0.3394, 0.2599], ["C", "2i", 0.4298, 0.1409, 0.799], ["C", "2i", 0.4465, 0.2196, 0.5846], ["C", "2i", 0.4606, 0.391, 0.1361], ["H", "2i", 0.0019, 0.2408, 0.1992], ["H", "2i", 0.0777, 0.4917, 0.8193], ["H", "2i", 0.1667, 0.5476, 0.0265], ["H", "2i", 0.2606, 0.2772, 0.0518], ["H", "2i", 0.2306, 0.8775, 0.1711], ["H", "2i", 0.361, 0.1065, 0.8838], ["H", "2i", 0.3943, 0.7235, 0.8857], ["H", "2i", 0.5046, 0.4596, 0.8968], ["S", "2i", 0.1361, 0.2789, 0.4301], ["S", "2i", 0.2495, 0.1836, 0.6926], ["S", "2i", 0.2906, 0.8, 0.3714], ["S", "2i", 0.4001, 0.7061, 0.6334], ["Br", "1a", 0, 0, 0]], "relaxed_in": "r²SCAN+rVV10", "before_relaxation": {"source": "a measured one from the Crystallography Open Database", "space_group": "P-1", "cell": {"a": 6.344, "b": 7.334, "c": 12.503, "alpha": 73.42, "beta": 83.97, "gamma": 72.26}, "sites": [["C", "2i", 0.0767, 0.3594, 0.1931], ["C", "2i", 0.2146, 0.3228, 0.2916], ["C", "2i", 0.2409, 0.3943, 0.0939], ["C", "2i", 0.3714, 0.8423, 0.2283], ["C", "2i", 0.4011, 0.2537, 0.4764], ["C", "2i", 0.4215, 0.3304, 0.2636], ["C", "2i", 0.423, 0.1493, 0.7996], ["C", "2i", 0.4449, 0.2189, 0.5866], ["C", "2i", 0.4649, 0.3777, 0.1399], ["H", "2i", 0.0267, 0.2452, 0.1968], ["H", "2i", 0.0507, 0.5247, 0.812], ["H", "2i", 0.1828, 0.525, 0.0435], ["H", "2i", 0.2611, 0.296, 0.0529], ["H", "2i", 0.2709, 0.8602, 0.1745], ["H", "2i", 0.3746, 0.1248, 0.8737], ["H", "2i", 0.4168, 0.7277, 0.8801], ["H", "2i", 0.4972, 0.4983, 0.8875], ["S", "2i", 0.1419, 0.271, 0.4325], ["S", "2i", 0.2485, 0.1854, 0.6932], ["S", "2i", 0.2983, 0.7967, 0.3686], ["S", "2i", 0.4003, 0.7136, 0.6295], ["Br", "1a", 0, 0, 0]]}}, "values": {"formation_energy_eV_per_atom": 0.059, "energy_above_hull_meV_per_atom": 186, "cohesive_energy_eV_per_atom": 4.64, "band_gap_eV": 0.0, "states_at_fermi_level_per_eV_per_atom": 0.11, "unenhanced_sommerfeld_coefficient_mJ_per_K2_per_mol_of_atoms": 0.27, "density_g_per_cm3": 1.87, "volume_Å3_per_atom": 11.75, "magnetic_order": "none", "covalent_groups_of_non_metals_per_formula_unit": {"C9H8S4": 2}, "dimensions_of_bonding": 0, "is_polar": false, "nearest_neighbours_Å": {"C–H": 1.09, "C–C": 1.34, "C–S": 1.72, "H–Br": 2.47}, "neighbours": {"C1, C3 and C9": "2 H at 1.09 to 1.10 Å (107 to 108° apart) and 2 C at 1.49 to 1.56 Å (C–C–C 103 to 108°)", "C2 and C6": "2 C at 1.34 to 1.49 Å (113° apart) and 1 S at 1.73 Å", "C4 and C7": "1 H at 1.09 Å, 1 C at 1.34 Å and 1 S at 1.72 to 1.73 Å (C–C–S 117°)", "C5 and C8": "1 C at 1.37 Å and 2 S at 1.74 to 1.75 Å", "H1, H2, H3, H4, H5, H6, H7 and H8": "1 C at 1.09 to 1.10 Å", "S1, S2, S3 and S4": "2 C at 1.72 to 1.75 Å (95° apart)", "Br": "2 H at 2.47 Å (180° apart)"}, "lowest_mixture_of_other_formulas": [{"formula": "CH4", "space_group": "I-43m", "share_of_atoms": 0.378, "formation_energy_eV_per_atom": -0.258, "structure_is_from": "the Materials Project"}, {"formula": "C", "share_of_atoms": 0.343}, {"formula": "S", "share_of_atoms": 0.163}, {"formula": "H3SBr", "space_group": "R3m", "share_of_atoms": 0.116, "formation_energy_eV_per_atom": -0.253, "structure_is_from": "OQMD"}], "energy_above_that_mixture_meV_per_atom": 186}, "measured": ["Measured at an unlisted temperature: a = 6.344 Å, b = 7.334 Å, c = 12.503 Å, α = 73.42°, β = 83.97° and γ = 72.26° (Inorganic Chemistry, 2011; COD 4325014). The relaxed volume is 4.8% smaller. In the measured cell, the relaxed fractional coordinates put every atom but H within 0.10 Å of its measured place, and every H within 0.27 Å. A measured place of H is often rough, above all where it was found with X-rays, which hardly see H and put it too near the atom that it is bonded to.", "Measured: volume 12.35 Å³/atom (293 K, diffraction)."], "notes_on_the_results": {"notes": ["DFT reaches this structure both by itself and after a learned potential has taken the relaxation's first steps. No distortion of lower symmetry was looked for, except any that an order of spins or orbitals brings, so the crystal may be unstable against one.", "The strongest bonds, judged by their lengths, form separate C₉H₈S₄ groups and single Br atoms, and the shortest contact between those is H–H at 2.42 Å. That joins two of one kind of part, and not parts of different kinds. Between atoms other than H it is C–C at 3.32 Å.", "No moments survive from a start with parallel spins.", "Its Fermi level lies about 0.9 eV above a gap of about 0.8 eV, with 3 electrons between them for every 43 atoms, and about 0.2 eV below a gap of about 1.5 eV, with 1 hole between them for every 43 atoms. A functional without exact exchange, or a high symmetry, can spread out a carrier that the real crystal traps."]}, "run_times": {"relaxation_and_ground_state": ["The learned potential PET-MAD, first guess at the structure, which DFT may not use (43 atoms): 45 s on 4 vCPUs (AMD EPYC).", "r²SCAN+rVV10 single point, 5 runs (43 atoms): from 7 s (18 k-points, spin-polarised) to 89 s (196 k-points, spin-polarised) on 16 vCPUs, summing to 2.8 min.", "r²SCAN+rVV10 relaxation, 5 runs (43 atoms): from 17 s (36 k-points, 5 steps) to 73 s (90 k-points, 12 steps) on 16 vCPUs (Intel Xeon), summing to 3.7 min.", "r²SCAN+rVV10 single point with band energies (43 atoms, 120 k-points, bands at 292 k-points): 44 s on 16 vCPUs (Intel Xeon).", "Together these used 2.0 vCPU-hours."]}}